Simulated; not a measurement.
{"formula": "Sc3CBi", "space_group": "Cmcm", "property": "orbital make-up of the electronic states", "method": {"name": "r²SCAN, with Löwdin's projections of the states", "program": "our DFT code", "known_error": "In our tests on 61 crystals, our DFT code and VASP agreed within 0.05 eV on a centre and 1 point on a share nine times in ten, but another choice of orbitals often changes a share by 10 to 60% of itself, and typically moves a centre by 0.1 eV, or by 0.3 for an early metal's d and 0.7 for a metal's p."}, "notes": ["Our DFT code projects the states on free atoms' orbitals, made orthogonal by Löwdin's method, and our own script averages over energy, so counts and shares are approximate.", "A shell's centre is the mean energy of the middle 80% of its filled states, over all its element's atoms, and its marks are the means around their 10% and 90% points. Its count includes its share of the bonds, so a formally empty shell has one too.", "Energies are from the Fermi level, and states are counted down to −17 eV. A shell may have gaps between its marks, so its centre is a mean and needn't be a level. Weight in a distant band can pull a mark far out, and the centre too.", "Densities of states are of both spins, and are converged to about 5%, except beside narrow peaks and in dips. Those at the Fermi level are averaged over about 0.1 eV, so beside a steep edge they take in its tail.", "The rest of the states lies in shells that aren't named, such as most elements' outer s, or in no orbital, as between the atoms. Most metals' empty p shells aren't projected on, so their neighbours' counts and shares take in part of that weight.", "The d shell of Sc is wide enough to take in part of the neighbours' states, so its weight in the filled states and at the Fermi level can be too high.", "These states are calculated without spin–orbit coupling, which would split Bi 6p."], "values": {"filled_shells": {"Sc 3d": {"electrons_per_atom": 1.8, "centre_eV": -1.94, "lower_mark_eV": null, "upper_mark_eV": -0.2}, "C 2p": {"electrons_per_atom": 3.5, "centre_eV": -2.54, "lower_mark_eV": -3.9, "upper_mark_eV": -1.8}, "Bi 6s": {"electrons_per_atom": 1.7, "centre_eV": -11.63, "lower_mark_eV": -12.3, "upper_mark_eV": -9.4}, "Bi 6p": {"electrons_per_atom": 3.9, "centre_eV": -3.27, "lower_mark_eV": -4.7, "upper_mark_eV": -1.7}}, "states_at_the_fermi_level_per_eV_per_atom": 0.61, "mean_states_per_eV_per_atom_in_ranges_from_the_fermi_level": {"−1.5 to 0 eV": 0.37, "−0.3 to 0 eV": 0.64, "0 to 0.3 eV": 0.57, "0 to 1.5 eV": 0.66}, "shares_at_the_fermi_level_percent": {"Sc 3d": 84, "Bi 6p": 6, "C 2p": 2, "the rest": 8}, "states_at_the_fermi_level_per_eV_per_atom_of_its_element": {"Sc 3d": 0.86, "C 2p": 0.058, "Bi 6s": 0.009, "Bi 6p": 0.17}}, "structure": {"cell": {"a": 3.526, "b": 12.318, "c": 9.103}, "sites": [["Sc", "4c", 0, 0.0323, 0.25], ["Sc", "8f", 0, 0.384, 0.039], ["C", "4a", 0, 0, 0], ["Bi", "4c", 0, 0.7476, 0.25]], "relaxed_in": "r²SCAN", "starting_structure": "a calculated one from the Alexandria database"}, "ground_state": {"method": "r²SCAN", "program": "our DFT code", "energy_above_hull_meV_per_atom": 19, "magnetic_order": "none"}, "notes_on_the_results": {"notes": ["Part of Sc 3d lies far down, among the s bands, which pull its lower mark down to −6.4 eV, so that isn't given as a value.", "Within 1.5 eV of the Fermi level the density of states, per eV and atom and averaged over about 0.1 eV, is highest (0.93) at −0.40 eV. Within 1.5 eV of the Fermi level it is lowest (0.086) at −1.35 eV.", "The remaining notes are on the crystal's structure and ground state.", "The crystal lies 19 meV per atom above another structure of this formula, one from OQMD in space group Pm-3m."]}, "run_times": {"this_property": ["Our DFT code, r²SCAN single point with density of states (10 atoms, 484 k-points, 2,888-point k-mesh for the density of states): 55 s on 16 vCPUs (Intel Xeon)."]}}